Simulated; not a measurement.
{"formula": "CdSiO3", "space_group": "P2_1/c", "property": "relaxed structure and ground state", "method": {"name": "PBE+D3", "program": "dft", "in_general": "The crystal is relaxed with density functional theory in a plane-wave PAW code, using PBE+D3, with spin. That is PBE, a GGA functional, with the D3(BJ) correction for dispersion forces. DFT starts from a learned potential's guess (PET-MAD or PET-OMat) where that lies near the starting structure, and from the starting structure too where the guess goes far. A few collinear magnetic orders are tried wherever a moment survives, and the relaxation keeps the starting symmetry unless such an order lowers it. All this is at 0 K, for perfectly ordered crystals, without zero-point energy, spin–orbit coupling or a Hubbard U."}, "structure": {"cell": {"a": 7.003, "b": 7.32, "c": 15.157, "beta": 94.87}, "sites": [["Cd", "4e", 0.0101, 0.1236, 0.2479], ["Cd", "4e", 0.2493, 0.6274, 0.5982], ["Cd", "4e", 0.2535, 0.1198, 0.6015], ["Si", "4e", 0.239, 0.1628, 0.9101], ["Si", "4e", 0.2402, 0.5889, 0.9103], ["Si", "4e", 0.4544, 0.623, 0.3012], ["O", "4e", 0.0423, 0.1259, 0.846], ["O", "4e", 0.042, 0.6283, 0.8484], ["O", "4e", 0.2237, 0.1211, 0.0132], ["O", "4e", 0.2307, 0.6289, 0.0147], ["O", "4e", 0.3031, 0.1239, 0.4007], ["O", "4e", 0.3053, 0.6233, 0.2133], ["O", "4e", 0.3158, 0.1243, 0.2045], ["O", "4e", 0.4161, 0.6982, 0.8664], ["O", "4e", 0.4165, 0.0552, 0.8662]], "relaxed_in": "PBE+D3", "starting_structure": "a measured one from the Crystallography Open Database", "before_relaxation": {"space_group": "P2_1/c", "cell": {"a": 6.946, "b": 7.256, "c": 15.07, "beta": 94.79}, "sites": [["Cd", "4e", 0.0123, 0.1239, 0.2485], ["Cd", "4e", 0.2496, 0.6279, 0.5987], ["Cd", "4e", 0.2537, 0.1199, 0.6015], ["Si", "4e", 0.2385, 0.1612, 0.9101], ["Si", "4e", 0.2394, 0.5902, 0.9106], ["Si", "4e", 0.4539, 0.6233, 0.3014], ["O", "4e", 0.0431, 0.1232, 0.8463], ["O", "4e", 0.0428, 0.6305, 0.8491], ["O", "4e", 0.2259, 0.1201, 0.0132], ["O", "4e", 0.2314, 0.6289, 0.0148], ["O", "4e", 0.2977, 0.1239, 0.4004], ["O", "4e", 0.3046, 0.6241, 0.2141], ["O", "4e", 0.3173, 0.1255, 0.2045], ["O", "4e", 0.4158, 0.6982, 0.8667], ["O", "4e", 0.4167, 0.0551, 0.8659]]}}, "values": {"volume_Å3_per_atom": 12.9, "density_g_per_cm3": 4.85, "formation_energy_eV_per_atom": -2.155, "band_gap_eV": 2.69, "least_direct_gap_eV": 2.74, "magnetic_order": "none"}, "measured": ["Measured at an unlisted temperature: a = 6.946 Å, b = 7.256 Å, c = 15.070 Å and β = 94.79° (Weil, Acta Crystallographica E, 2005; COD 2206022). The relaxed volume is 2.3% larger. In the measured cell, the relaxed fractional coordinates put every atom within 0.04 Å of its measured place."], "notes_on_the_results": {"notes": ["Relaxed CdSiO₃: space group P2_1/c, 60 atoms in the primitive cell, 12.90 Å³ per atom, 4.85 g/cm³", "Neighbours: Cd1, Cd2 and Cd3 have 6 O at 2.18 to 2.53 Å [CdO₆ octahedron, uneven bonds, angles 64 to 110°; more O from 2.96 Å]. Si1, Si2 and Si3 have 4 O at 1.61 to 1.67 Å [SiO₄ tetrahedron, angles 101 to 122°]. O1, O2, O6 and O7 have 1 Si at 1.62 to 1.64 Å and 3 Cd at 2.26 to 2.53 Å. O3 and O4 have 1 Si at 1.61 to 1.62 Å and 2 Cd at 2.18 to 2.32 Å. O5 has 2 Si at 1.63 Å (146° apart). O8 and O9 have 2 Si at 1.66 to 1.67 Å (140 to 141° apart) and 1 Cd at 2.39 to 2.41 Å. The shortest Cd–Si distance is 3.06 Å, Si–Si 3.12 Å and Cd–Cd 3.46 Å.", "Formation energy: −2.155 eV per atom, from hcp Cd (space group P6_3/mmc), Si (space group Fd-3m) and O₂ molecules.", "Magnetism: no moments survive from a start with parallel spins.", "Band gap (PBE+D3): 2.69 eV, indirect, from a point near k = (0.42, 0, 0.42) to Γ. The least direct gap is 2.74 eV, at Γ. Here k is in the reciprocal axes of the conventional cell."]}, "run_times": {"this_calculation": ["The learned potential PET-MAD, first guess at the structure, which DFT may not use (60 atoms): 13 s on 4 vCPUs (Intel Xeon).", "PBE+D3 single point, 2 runs (60 atoms): 15 s (18 k-points, spin-polarised) and 17 s (60 k-points) on 16 vCPUs (AMD EPYC).", "PBE+D3 relaxation (60 atoms, 18 k-points, 6 steps): 17 s on 16 vCPUs (AMD EPYC).", "PBE+D3 single point with band energies, 2 runs (60 atoms, 18 k-points): 18 s (bands at 21 k-points) and 35 s (bands at 60 k-points) on 16 vCPUs (AMD EPYC).", "s-dftd3, D3 dispersion energies at several volumes (60 atoms): 1 s on 4 vCPUs (Intel Xeon).", "Together these used 28 vCPU-minutes."]}}